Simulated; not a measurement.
{"formula": "Mn7W(PO4)12", "space_group": "P1", "property": "band gap", "method": {"name": "HSE06, without phonons or spin–orbit coupling", "program": "dft", "known_error": "In our tests HSE06 and r²SCAN disagreed on which magnets are half-metals, as on Co₂MnSi and Co₂FeSi, and we have no test of one spin's gap against measurement."}, "notes": ["HSE06 exaggerates a metal's splitting of the spins, and can make a half-metal of one that really has no such gap, or no moments.", "The calculation keeps the crystal's symmetry, so it could miss a gap that needs orbitals or charges to order, or atoms to pair.", "The remaining notes are on the crystal's structure and ground state.", "r²SCAN+U can choose the wrong magnetic order, or give one to a crystal that really has none."], "caution": "The crystal's structure or ground state is in some doubt; see the notes after the results.", "values": {"band_gap_eV": 0.0, "gap_of_one_spin_eV": 3.15, "sizes_of_the_largest_moments_within_atomic_spheres_μB": {"Mn": 2.6, "O": 0.23}}, "structure": {"cell": {"a": 8.159, "b": 8.399, "c": 11.45, "alpha": 89.88, "beta": 89.31, "gamma": 89.89}, "sites": [["Mn", "1a", 0, 0, 0], ["Mn", "1a", -0.0011, 0.5026, 0.2618], ["Mn", "1a", 0.0061, 0.0632, 0.492], ["Mn", "1a", 0.4994, 0.0049, 0.2623], ["Mn", "1a", 0.506, 0.5594, 0.4953], ["Mn", "1a", 0.502, 0.5019, 0.9934], ["Mn", "1a", 0.9969, 0.563, 0.7654], ["W", "1a", 0.4998, 0.0634, 0.7579], ["P", "1a", 0.1315, 0.9109, 0.7327], ["P", "1a", 0.14, 0.6465, 0.0247], ["P", "1a", 0.2158, 0.7833, 0.3677], ["P", "1a", 0.2862, 0.2831, 0.3881], ["P", "1a", 0.3527, 0.1523, 0.0313], ["P", "1a", 0.3598, 0.4308, 0.735], ["P", "1a", 0.643, 0.6456, 0.2281], ["P", "1a", 0.6453, 0.9088, 0.5132], ["P", "1a", 0.7232, 0.778, 0.8755], ["P", "1a", 0.7897, 0.2866, 0.8921], ["P", "1a", 0.8566, 0.4144, 0.5277], ["P", "1a", 0.8622, 0.1482, 0.2366], ["O", "1a", 0.021, 0.0093, 0.6545], ["O", "1a", 0.026, 0.5968, 0.9251], ["O", "1a", 0.0653, 0.7026, 0.3177], ["O", "1a", 0.0853, 0.8124, 0.0652], ["O", "1a", 0.1092, 0.9548, 0.8597], ["O", "1a", 0.1205, 0.5291, 0.1257], ["O", "1a", 0.1293, 0.7312, 0.7145], ["O", "1a", 0.1607, 0.9011, 0.462], ["O", "1a", 0.1792, 0.1045, 0.065], ["O", "1a", 0.1808, 0.4216, 0.7734], ["O", "1a", 0.1833, 0.4042, 0.3233], ["O", "1a", 0.1894, 0.2019, 0.4892], ["O", "1a", 0.3125, 0.8632, 0.2659], ["O", "1a", 0.3138, 0.9572, 0.7018], ["O", "1a", 0.3267, 0.6628, 0.4277], ["O", "1a", 0.3212, 0.6485, 0.9861], ["O", "1a", 0.3451, 0.1634, 0.2953], ["O", "1a", 0.3625, 0.3333, 0.0355], ["O", "1a", 0.3795, 0.5391, 0.6299], ["O", "1a", 0.3899, 0.1016, 0.9022], ["O", "1a", 0.4136, 0.2579, 0.6997], ["O", "1a", 0.4368, 0.3608, 0.4411], ["O", "1a", 0.4777, 0.478, 0.8314], ["O", "1a", 0.4788, 0.0616, 0.1032], ["O", "1a", 0.5245, 0.5463, 0.155], ["O", "1a", 0.5254, 0.9601, 0.4195], ["O", "1a", 0.5759, 0.8649, 0.8165], ["O", "1a", 0.5966, 0.7464, 0.5606], ["O", "1a", 0.6126, 0.0279, 0.6166], ["O", "1a", 0.6172, 0.6049, 0.3569], ["O", "1a", 0.621, 0.8263, 0.2109], ["O", "1a", 0.6557, 0.6616, 0.9649], ["O", "1a", 0.6784, 0.4508, 0.564], ["O", "1a", 0.6801, 0.3536, 0.9896], ["O", "1a", 0.6819, 0.1448, 0.2772], ["O", "1a", 0.6834, 0.1666, 0.8194], ["O", "1a", 0.8129, 0.9065, 0.9414], ["O", "1a", 0.8209, 0.6088, 0.1937], ["O", "1a", 0.8192, 0.7078, 0.7719], ["O", "1a", 0.8254, 0.918, 0.4801], ["O", "1a", 0.8456, 0.4037, 0.7992], ["O", "1a", 0.8736, 0.2326, 0.5428], ["O", "1a", 0.8805, 0.0301, 0.1363], ["O", "1a", 0.8861, 0.4606, 0.4009], ["O", "1a", 0.9106, 0.3157, 0.1963], ["O", "1a", 0.9353, 0.1999, 0.9423], ["O", "1a", 0.9743, 0.5093, 0.6048], ["O", "1a", 0.9812, 0.0995, 0.334]], "relaxed_in": "r²SCAN+U (U = 1.7 eV on Mn and 3 eV on W)", "starting_structure": "a calculated one from the Alexandria database"}, "ground_state": {"method": "r²SCAN+U", "program": "dft", "energy_above_hull_meV_per_atom": 51, "band_gap_eV": 0.0, "band_gap_with_spin_orbit_eV": 0.0, "magnetic_order": "ferrimagnetic", "kind_of_order_is_decided_in_this_method": false}, "notes_on_the_results": {"notes": ["The bands touch, cross or nearly do, so any gap is under 0.05 eV.", "The band edges aren't followed once the gap has closed, so how far the bands overlap or have crossed is unknown.", "It is a half-metal in HSE06: the majority spin has a gap of 3.15 eV, with the Fermi level about 0.3 eV above the gap's lower edge.", "In r²SCAN+U it is a half-metal too.", "The remaining notes are on the crystal's structure and ground state.", "The magnetic order is undecided, since the lowest states are too close to rank with confidence.", "The ground state's Fermi level lies about 0.1 eV below a gap of about 1.7 eV, with 2 holes between them for every 68 atoms. A functional without exact exchange, or a high symmetry, can spread out a carrier that the real crystal traps.", "The crystal comes out as a metal with its U, which suits insulators: a U favours moments, and an order of charges or orbitals that would open a gap can be missed."]}, "run_times": {"this_property": ["HSE06 single point with band energies, 2 runs (68 atoms, 12 k-points, bands at 11 k-points, spin-polarised): 7.0 to 8.0 min each on 32 vCPUs (Intel Xeon).", "PBEsol+U single point, 6 runs (68 atoms, 4 k-points, spin-polarised): 46 to 72 s each on 4 vCPUs (Intel Xeon), summing to 6.2 min.", "PBEsol+U search for the lowest filling of the orbitals (68 atoms, 4 k-points, spin-polarised, light settings): 5.7 min on 4 vCPUs (Intel Xeon).", "Together these used 8.8 vCPU-hours."]}}